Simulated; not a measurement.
{"formula": "K2TiF8", "space_group": "C2/m", "property": "Bader charges", "method": {"name": "r²SCAN, with Bader's analysis of the density", "program": "our DFT code", "known_error": "In our tests on over 100 crystals, our DFT code's and VASP's mean charges of an element differed by 0.01 e in the median, and by about 0.3 e at most, in perchlorates, where our DFT code's match a calculation with all the electrons."}, "notes": ["Sites are numbered by element in the order of the structure's list, and are given only where an element's atoms differ by 0.05 e or more.", "A Bader charge is not an oxidation state: in a salt it's usually smaller, and in an alloy it also counts how the atoms share the space.", "Our own script averages the atoms' charges, and gives any maximum of the density on a bond between two like atoms of a non-metal or metalloid to those atoms.", "The remaining notes are on the crystal's structure and ground state.", "The gap of a halide in r²SCAN is typically 25 to 35% too narrow, by our tests."], "structure": {"cell": {"a": 10.574, "b": 5.844, "c": 6.538, "beta": 118.84}, "sites": [["K", "4i", 0.252, 0, 0.7531], ["Ti", "2a", 0, 0, 0], ["F", "4i", 0.165, 0, 0.2988], ["F", "4i", 0.4248, 0, 0.4603], ["F", "8j", 0.0838, 0.2242, 0.9011]], "relaxed_in": "r²SCAN", "starting_structure": "a calculated one from the Alexandria database"}, "values": {"mean_charges_e": {"K": 0.92, "Ti": 2.53, "F": -0.55}, "charges_of_unlike_sites_e": {"F1": -0.72, "F2": -0.03, "F3": -0.72}, "mean_basin_volumes_Å3": {"K": 20.5, "Ti": 6.4, "F": 15.7}}, "ground_state": {"method": "r²SCAN", "program": "our DFT code", "energy_above_hull_meV_per_atom": 24, "magnetic_order": "none"}, "notes_on_the_results": {"notes": ["The basins leave out 2% of the cell, where the density is under 0.001 electrons per bohr³."]}, "run_times": {"this_property": ["Our DFT code, r²SCAN single point with Bader charges (11 atoms, 240 k-points): 25 s on 4 vCPUs (Intel Xeon)."]}}